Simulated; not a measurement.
{"formula": "BaHfZnAs3", "space_group": "P2_1/m", "property": "orbital make-up of the electronic states", "method": {"name": "r²SCAN+rVV10, with Löwdin's projections of the states", "program": "our DFT code", "known_error": "In our tests on 61 crystals, our DFT code and VASP agreed within 0.05 eV on a centre and 1 point on a share nine times in ten, but another choice of orbitals often changes a share by 10 to 60% of itself, and typically moves a centre by 0.1 eV, or by 0.3 for an early metal's d and 0.7 for a metal's p."}, "notes": ["Our DFT code projects the states on free atoms' orbitals, made orthogonal by Löwdin's method, and our own script averages over energy, so counts and shares are approximate.", "A shell's centre is the mean energy of the middle 80% of its filled states, over all its element's atoms, and its marks are the means around their 10% and 90% points. Its count includes its share of the bonds, so a formally empty shell has one too.", "In our tests against measurement (in arXiv:1505.05245 and arXiv:2007.11150), r²SCAN put the d states of Zn and Cd 1.6 to 3.2 eV too high.", "Energies are from the Fermi level, and states are counted down to −17 eV. A shell may have gaps between its marks, so its centre is a mean and needn't be a level. Weight in a distant band can pull a mark far out, and the centre too.", "Densities of states are of both spins, and are converged to about 5%, except beside narrow peaks and in dips. Those at the Fermi level are averaged over about 0.1 eV, so beside a steep edge they take in its tail.", "The rest of the states lies in shells that aren't named, such as most elements' outer s, or in no orbital, as between the atoms. Most metals' empty p shells aren't projected on, so their neighbours' counts and shares take in part of that weight.", "The empty d shell of Ba is projected on for the shares, and not for the counts.", "The d shell of Ba is wide enough to take in part of the neighbours' states, so its weight at the Fermi level can be too high.", "These states are calculated without spin–orbit coupling, which would split Ba 5p and Hf 5d."], "values": {"filled_shells": {"Ba 5p": {"electrons_per_atom": 6.0, "centre_eV": -13.05, "lower_mark_eV": -13.4, "upper_mark_eV": -12.0}, "Hf 5d": {"electrons_per_atom": 2.9, "centre_eV": null, "lower_mark_eV": null, "upper_mark_eV": -0.9}, "Zn 3d": {"electrons_per_atom": 10.0, "centre_eV": -7.02, "lower_mark_eV": -7.3, "upper_mark_eV": -6.8}, "As 4s": {"electrons_per_atom": 1.7, "centre_eV": -10.18, "lower_mark_eV": -11.5, "upper_mark_eV": -6.5}, "As 4p": {"electrons_per_atom": 4.2, "centre_eV": -2.02, "lower_mark_eV": -4.4, "upper_mark_eV": -0.5}}, "states_at_the_fermi_level_per_eV_per_atom": 0.38, "mean_states_per_eV_per_atom_in_ranges_from_the_fermi_level": {"−1.5 to 0 eV": 0.68, "−0.3 to 0 eV": 0.48, "0 to 0.3 eV": 0.25, "0 to 1.5 eV": 0.13}, "shares_at_the_fermi_level_percent": {"As 4p": 77, "Hf 5d": 9, "Ba 5d": 6, "As 4s": 1, "Zn 3d": 1, "the rest": 5}, "states_at_the_fermi_level_per_eV_per_atom_of_its_element": {"Ba 5d": 0.14, "Hf 5d": 0.21, "Zn 3d": 0.023, "As 4s": 0.009, "As 4p": 0.59}}, "structure": {"cell": {"a": 8.533, "b": 3.994, "c": 9.366, "beta": 111.21}, "sites": [["Ba", "2e", 0.2208, 0.25, 0.2507], ["Hf", "2e", 0.6786, 0.25, 0.1426], ["Zn", "2e", 0.088, 0.25, 0.5999], ["As", "2e", 0.1117, 0.25, 0.87], ["As", "2e", 0.5296, 0.25, 0.8374], ["As", "2e", 0.7612, 0.25, 0.4527]], "relaxed_in": "r²SCAN+rVV10", "starting_structure": "a calculated one from the Alexandria database"}, "ground_state": {"method": "r²SCAN+rVV10", "program": "our DFT code", "energy_above_hull_meV_per_atom": 65, "magnetic_order": "none"}, "notes_on_the_results": {"notes": ["Part of Hf 5d lies far down, among the s bands, which pull its lower mark down to −9.0 eV, and can pull its centre too, which comes out at −2.77 eV, so neither is given as a value.", "Within 1.5 eV of the Fermi level the density of states, per eV and atom and averaged over about 0.1 eV, is highest (0.93) at −1.30 eV. Within 1.5 eV of the Fermi level it is lowest (0.059) at +1.25 eV."]}, "run_times": {"this_property": ["Our DFT code, r²SCAN+rVV10 single point with density of states, 2 runs (12 atoms, 180 k-points, 1,224-point k-mesh for the density of states): 83 s to 2.1 min each on 16 vCPUs (Intel Xeon).", "Of these, the runs added for the analysis of the shells (methods run: r²SCAN+rVV10) used 34 vCPU-minutes.", "Of these, the runs added for the analysis of the Fermi level (methods run: r²SCAN+rVV10) used 22 vCPU-minutes.", "A calculation may also rest on runs that weren't added for it."]}}